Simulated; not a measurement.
{"subject": "Diffusion of one Al adatom on monolayer 1T-SnS₂", "series": ["Adatoms on monolayer 1T-SnS₂, in which the adatom changes", "Al adatoms on free-standing monolayers, in which the monolayer changes"], "substrate": "The cell has Sn₁₆S₃₂ and one adatom, in 14.62 × 14.62 Å at 60°, and is 18.4 Å high. The sheet is free-standing, with no atom held, and its unstrained r²SCAN+rVV10 lattice constant is 3.655 Å. The clean slab was relaxed in each semilocal method, also from one random shake, which found nothing lower by over 0.02 eV.", "method": {"r²SCAN+rVV10": "Plane-wave PAW in the DFT code, with a cutoff of 450 eV (the middle of a smooth one), 2 × 2 k-points centred on Γ, Gaussian smearing of 0.01 eV extrapolated to zero, and a dipole correction. Spin is collinear, with a free moment. Each site and saddle is converged to 0.03 eV/Å on DFT's own forces, and each saddle's DFT curvature along its path is negative or nearly zero, unless a doubt says otherwise. Forces had an SCF tolerance of 1e-6 eV an atom, which is looser than the default. Each energy had the default, and the program's search for lower electronic states.", "rev-vdW-DF2": "Converged in the same way at its own lattice constant (+0.8%), with a cutoff of 420 eV. Its points began at r²SCAN+rVV10's, and it had no search of its own for other sites or paths.", "PBEsol": "Converged in the same way at its own lattice constant (-0.3%), with a cutoff of 420 eV. r²SCAN+rVV10's points didn't give its barriers, so it had a search of its own, from those paths.", "HSE06+D3(BJ)": "Single points on r²SCAN+rVV10's structures, at 420 eV, with the search for lower electronic states. D3 has its published weights, under which its coefficients can jump along a path, so the barriers are HSE06's without it. Only each route's highest saddle was repeated.", "search": "The learned potential PET-MAD-S v1.6.0 and then PET-OMat-S v1.0.0, corrected to this case's 40 r²SCAN+rVV10 points, proposed the structures. From 8 unlike places it found 4 sites and traced 9 paths between sites. Exchange with the surface's atoms isn't covered. Every energy here is DFT's, but which sites a saddle joins, and the stability of each point in other directions, rest on that corrected potential.", "left_out": "The energies have no zero-point or thermal part, and no spin–orbit coupling. The cell is neutral, and the surface has no defects but those named."}, "known_errors": ["Against 87 measured barriers on flat faces, mostly of metals, r²SCAN+rVV10's median error is 26% (0.08 eV), more often too high than too low, which misses our mark of 20%. Between cases that share an adatom or a substrate and differ by over 0.1 eV, it has the right order in 169 of 186 pairs, with a mean error of 47% of the mean difference. The measurements have errors too, and those of different laboratories sometimes differ severalfold. Only 9 of them aren't on metals (Ge(001), Si(001), TiO2(110), graphene), and there the median error is 31% (0.09 eV), or 26% in PBEsol.", "Against 26 measured adsorption energies of metal atoms, nearly all on metals, r²SCAN+rVV10's median error is 26% (0.53 eV; always guessing the measured median gives 15%), and it binds too strongly in 21. That misses our mark of 10%.", "A harder search from other starts, begun on another potential, was made for 10 random cases of this sort. It changed 1 of 8 barriers by over 0.03 eV (+0.03 eV), and 1 more had a value in only one of the searches. Rearranged structures are only met by chance, and it met one over 0.1 eV below the usual search's lowest in none of those cases. In one its lowest site was 0.4 eV (15%) higher.", "In 5 random cases on sheets, a wider cell changed barriers by a mean of 0.01 eV (2% of their mean size) and at most 0.02 eV, and adsorption energies by a mean of 0.03 eV (1% of their mean size) and at most 0.08 eV. In 1 case the larger cell gave no barrier."], "meanings": "An adsorption energy is from the clean slab and the free atom, and is negative where the atom binds. A barrier for hopping is the highest saddle on the lowest route that was found from the adatom's lowest site to a copy of it, less that site's energy. A structure counts as rearranged, and not as a site, if an atom of the slab has left its place, or if the adatom lies over 2 Å below where it would touch the slab from above (by covalent radii).", "doubts": ["Some of these results are doubtful; see the notes after them."], "energies_eV": {"barrier for hopping, in the easiest direction": {"r²SCAN+rVV10": 1.535, "rev-vdW-DF2": 1.334, "PBEsol": 1.245, "HSE06": 1.551}, "adsorption energy": {"r²SCAN+rVV10": -3.734, "rev-vdW-DF2": -3.841, "PBEsol": -3.99, "HSE06+D3(BJ)": -3.605}}, "agreement_between_methods": ["The barrier for hopping spans 0.306 eV among these 4 methods, or 22% of their mean size.", "The adsorption energy spans 0.385 eV among these 4 methods, or 10% of their mean size.", "They agree on the sign of each energy that more than one of them gives."], "rates_per_second": {"about": "At 25, 100, 250 and 400 °C, for crossing one copy of that saddle from the site that its barrier counts from, by transition-state theory with no tunnelling or recrossing. Every method takes r²SCAN+rVV10's prefactors, which treat the adatom alone, on a held slab, as a quantum harmonic oscillator. The prefactors haven't been checked against measurements, and an error of 0.1 eV in a barrier changes a rate 49-fold at 25 °C and 5.6-fold at 400 °C.", "hopping, in the easiest direction": {"prefactor": "4.3e13, 3.9e13, 3.5e13, 3.4e13 (from vibrations of 10.1, 11.2 and 11.2 THz at the site, and 6.2 and 6.3 THz across the saddle)", "r²SCAN+rVV10": "4.8e-13, 7.2e-8, 5.8e-2, 1.1e2", "rev-vdW-DF2": "1.2e-9, 3.7e-5, 5.0e0, 3.5e3", "PBEsol": "3.9e-8, 5.9e-4, 3.6e1, 1.6e4", "HSE06": "2.6e-13, 4.4e-8, 4.1e-2, 8.3e1", "fastest_over_slowest": "1.5e5, 1.4e4, 8.9e2, 2.0e2"}}, "routes_in_r²SCAN+rVV10": {"barrier for hopping, in the easiest direction": "Routes of this height span the whole plane. On the corrected potential one of them has 1 move, of 3.7 Å, and advances by (1.8, -3.2) Å."}, "sites_and_saddles_in_r²SCAN+rVV10": {"lowest site": {"nearest_neighbours_A": "3 S at 2.25, 1 Sn at 2.54", "height_over_the_clean_slab's_outermost_atom_A": -0.05, "most_displaced_atom_of_the_slab": "Sn, by 1.12 Å, with its neighbours 3 S at 2.46, 1 Al at 2.54 Å", "adatom's_Bader_charge_e": 2.27, "adatom's_Hirshfeld_moment_muB": 0.0, "atoms_around_the_adatom_A": "Al 0.00 0.00 0.00; S 0.00 -2.24 0.25; S 1.94 1.12 0.25; S -1.94 1.12 0.25; Sn 0.00 0.00 -2.54; Sn 1.85 -3.18 -1.40; Sn -1.83 3.19 -1.40; Sn -3.68 -0.01 -1.40; Sn 3.68 -0.01 -1.40; Sn 1.83 3.19 -1.40; Sn -1.85 -3.18 -1.40; S 0.00 2.38 -3.15; S -2.06 -1.19 -3.15; S 2.06 -1.19 -3.15"}, "saddle of the hop": {"energy_over_the_lowest_site_eV": 1.535, "place": "the site above Sn", "nearest_neighbours_A": "3 S at 2.42, 1 Sn at 3.05", "height_over_the_clean_slab's_outermost_atom_A": 1.26, "most_displaced_atom_of_the_slab": "Sn, by 0.33 Å", "adatom's_Bader_charge_e": 1.43, "adatom's_Hirshfeld_moment_muB": 0.37, "adatom's_rough_share_of_the_motion_along_the_path": 0.7, "atoms_around_the_adatom_A": "Al 0.00 0.00 0.00; S 0.00 -2.09 -1.22; S 1.81 1.05 -1.22; S -1.81 1.05 -1.22; Sn 0.00 0.00 -3.05; S 3.66 -2.11 -1.26; S -3.66 -2.11 -1.26; S 0.00 4.23 -1.26"}}, "in_the_other_searches": {"PBEsol": {"lowest site": {"nearest_neighbours_A": "3 S at 2.25, 1 Sn at 2.54", "size_of_the_adatom's_moment_muB": 0.0}, "saddle of the easiest hop": {"place": "the site above a chalcogen of the lower plane", "nearest_neighbours_A": "2 S at 2.22, 1 S at 2.25", "size_of_the_adatom's_moment_muB": 0.0}}}, "clean_surface": {"band_edges_on_a_Γ_centred_3x3_mesh_from_the_vacuum_eV": {"r²SCAN+rVV10": [-7.12, -5.16], "HSE06+D3(BJ)": [-7.41, -4.94]}, "the_same_at_the_k_points_of_the_adatom's_runs,_which_can_miss_the_edges": {"r²SCAN+rVV10": [-7.12, -5.16], "HSE06+D3(BJ)": [-7.41, -4.94]}}, "free_atom": {"moment_muB": {"r²SCAN+rVV10": 1.0, "rev-vdW-DF2": 1.0, "PBEsol": 1.0, "HSE06+D3(BJ)": 1.0}}, "notes_on_the_results": {"doubts": ["The separate search in PBEsol gave a lower barrier for hopping in the easiest direction. Its saddle isn't quite r²SCAN+rVV10's, so the difference may be a missed path's, and not the functional's.", "In r²SCAN+rVV10 the lowest site and saddle of the hop have partly filled or nearly touching levels, so the energy and moment there may depend on the cell and the k-mesh, and no polaron was sought.", "For the lowest site, the program warned in HSE06+D3(BJ) of excitonic instability.", "In HSE06+D3(BJ) the lowest site and saddle of the hop have partly filled or nearly touching levels, so the energy and moment there may depend on the cell and the k-mesh, and no polaron was sought."]}, "run_times": ["r²SCAN+rVV10 scan of a sheet's lattice constant in the DFT code (3 atoms): 14 s on 8 vCPUs (AMD EPYC).", "r²SCAN+rVV10 relaxation of a clean slab (48 atoms): 58 s on 16 vCPUs (AMD EPYC).", "search for sites and paths on the learned potential PET-MAD-S v1.6.0 (49 atoms): 222 s on 8 vCPUs (AMD EPYC).", "r²SCAN+rVV10 single points that steer the search in the DFT code, 11 runs (49 atoms): 9 to 15 s each on one H100.", "search for sites and paths on the learned potential PET-OMat-S v1.0.0, corrected to the DFT points so far, 8 runs (49 atoms): 96 to 502 s each on 8 vCPUs (AMD EPYC, Intel Xeon).", "r²SCAN+rVV10 points that settle a minimum, and its search for lower states, in the DFT code (49 atoms): 22 s on one H100.", "r²SCAN+rVV10 points that settle a saddle, and its search for lower states, in the DFT code, 3 runs (49 atoms): 30 to 59 s each on one H100.", "r²SCAN+rVV10 single point of a clean slab, with the search for lower states, in the DFT code (48 atoms): 44 s on 16 vCPUs (AMD EPYC).", "r²SCAN+rVV10 states of a free atom in the DFT code (1 atoms): 222 s on 8 vCPUs (AMD EPYC).", "r²SCAN+rVV10 single point of a clean slab, for its band edges, in the DFT code (48 atoms): 8 s on one H200.", "r²SCAN+rVV10 single points for the adatom's vibrations in the DFT code, 2 runs (49 atoms): 15 to 21 s each on one H100.", "rev-vdW-DF2 scan of a sheet's lattice constant in the DFT code (3 atoms): 21 s on 8 vCPUs (AMD EPYC).", "rev-vdW-DF2 relaxation of a clean slab, 2 runs (48 atoms): 14 to 67 s each on 16 vCPUs (AMD EPYC).", "rev-vdW-DF2 single point of a clean slab, with the search for lower states, in the DFT code (48 atoms): 38 s on 16 vCPUs (AMD EPYC).", "rev-vdW-DF2 states of a free atom in the DFT code (1 atoms): 147 s on 8 vCPUs (AMD EPYC).", "rev-vdW-DF2 points that settle a minimum, and its search for lower states, in the DFT code (49 atoms): 32 s on one H100.", "rev-vdW-DF2 points that settle a saddle, and its search for lower states, in the DFT code, 2 runs (49 atoms): 23 to 32 s each on one H100.", "PBEsol scan of a sheet's lattice constant in the DFT code (3 atoms): 15 s on 8 vCPUs (AMD EPYC).", "PBEsol relaxation of a clean slab, 2 runs (48 atoms): 8 to 37 s each on 16 vCPUs (AMD EPYC).", "PBEsol single point of a clean slab, with the search for lower states, in the DFT code (48 atoms): 32 s on 16 vCPUs (AMD EPYC).", "PBEsol states of a free atom in the DFT code (1 atoms): 65 s on 8 vCPUs (AMD EPYC).", "PBEsol points that settle a minimum, and its search for lower states, in the DFT code, 2 runs (49 atoms): 18 to 32 s each on one H100.", "PBEsol points that settle a saddle, and its search for lower states, in the DFT code, 5 runs (49 atoms): 28 to 40 s each on one H100.", "PBEsol single points that steer the search in the DFT code, 6 runs (49 atoms): 10 s each on one H100.", "HSE06+D3(BJ) single point of a clean slab, with the search for lower states, in the DFT code (48 atoms): 22 s on one H200.", "HSE06+D3(BJ) states of a free atom in the DFT code (1 atoms): 56 s on 8 vCPUs (AMD EPYC).", "HSE06+D3(BJ) single point of a clean slab, for its band edges, in the DFT code (48 atoms): 8 s on one H200.", "HSE06+D3(BJ) single points, with the search for lower states, in the DFT code (49 atoms): 45 s on one H100."]}